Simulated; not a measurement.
{"formula": "La3SnSb", "space_group": "Cmmm", "property": "Bader charges", "method": {"name": "r²SCAN+rVV10, with Bader's analysis of the density", "program": "our DFT code", "known_error": "In our tests on over 100 crystals, our DFT code's and VASP's mean charges of an element differed by 0.01 e in the median, and by about 0.3 e at most, in perchlorates, where our DFT code's match a calculation with all the electrons."}, "notes": ["Sites are numbered by element in the order of the structure's list, and are given only where an element's atoms differ by 0.05 e or more.", "A Bader charge is not an oxidation state: in a salt it's usually smaller, and in an alloy it also counts how the atoms share the space.", "Our own script averages the atoms' charges, and gives any maximum of the density on a bond between two like atoms of a non-metal or metalloid to those atoms.", "Electrons between the atoms, as in an electride, count as an atom's unless the density has a maximum there.", "The values leave out spin–orbit coupling."], "structure": {"cell": {"a": 12.107, "b": 12.323, "c": 4.443}, "sites": [["La", "4e", 0.25, 0.25, 0], ["La", "4h", 0.1553, 0, 0.5], ["La", "4j", 0, 0.3464, 0.5], ["Sn", "4g", 0.3536, 0, 0], ["Sb", "4i", 0, 0.1493, 0]], "relaxed_in": "r²SCAN+rVV10", "starting_structure": "a calculated one, made by putting other elements into a structure from the Materials Project or the Crystallography Open Database and relaxing it with the learned potential PET-OMat"}, "values": {"mean_charges_e": {"La": 1.14, "Sn": -1.74, "Sb": -1.69}, "charges_of_unlike_sites_e": {"La1": 0.84, "La2": 1.3, "La3": 1.28}, "mean_basin_volumes_Å3": {"La": 28.6, "Sn": 39.8, "Sb": 40.0}}, "ground_state": {"method": "r²SCAN+rVV10", "program": "our DFT code", "energy_above_hull_meV_per_atom": 21, "magnetic_order": "none"}, "run_times": {"this_property": ["Our DFT code, r²SCAN+rVV10 single point with Bader charges (10 atoms, 256 k-points): 18 s on 16 vCPUs (AMD EPYC)."]}}